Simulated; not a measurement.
{"formula": "Zr2Ir3PtSi4", "space_group": "P-4m2", "property": "Mössbauer parameters", "of": {"nucleus": "193Ir"}, "method": {"name": "r²SCAN", "program": "dft", "known_error": "These runs use's own PAW data, which differ from the ground state's."}, "notes": ["Spin–orbit coupling is left out, which can move the gradients at and beside Ir and Pt. In our tests it moved some heavy elements' by next to nothing, and Bi's in Bi₂Se₃ by over half."], "values": {"sites": {"Ir1": {"isomer_shift_mm_per_s": -0.25, "quadrupole_splitting_mm_per_s": -2.73, "Vzz_1e21_V_per_m2": -17.7, "asymmetry": 0, "Vzz_axis": "along c"}, "Ir2": {"isomer_shift_mm_per_s": 1.29, "quadrupole_splitting_mm_per_s": 0.58, "Vzz_1e21_V_per_m2": 3.75, "asymmetry": 0.06, "Vzz_axis": "along c (towards a neighbouring Si)"}}, "mean_isomer_shift_mm_per_s": 0.78}, "structure": {"cell": {"a": 3.967, "c": 10.028}, "sites": [["Zr", "2g", 0, 0.5, 0.2476], ["Ir", "1a", 0, 0, 0], ["Ir", "2g", 0, 0.5, 0.63], ["Pt", "1b", 0.5, 0.5, 0], ["Si", "1c", 0.5, 0.5, 0.5], ["Si", "1d", 0, 0, 0.5], ["Si", "2g", 0, 0.5, 0.8588]], "relaxed_in": "r²SCAN", "starting_structure": "a calculated one from the Alexandria database"}, "ground_state": {"method": "r²SCAN", "program": "dft", "energy_above_hull_meV_per_atom": 46, "magnetic_order": "none"}, "notes_on_the_results": {"notes": ["The parameters are for atoms at rest. Velocities are for the γ ray of 73 keV. The splitting has the sign of eQVzz, for the ground level's tabulated quadrupole moment Q of +751 mb (Stone, IAEA, INDC(NDS)-0833, 2021). A site's number counts its element's sites in the structure's order.", "By Löwdin's projections in the DFT code, Ir1's d orbitals hold 8.08 electrons, and dxy + dx²−y² − (dxz + dyz)/2 − dz² is −0.12, with z along the axis of Vzz; Ir2's d orbitals hold 8.18 electrons, and dxy + dx²−y² − (dxz + dyz)/2 − dz² is +0.01, with z along the axis of Vzz. These counts move charge from anions to cations, so they compare only between sites with like neighbours, and to about 0.03 electron. A positive imbalance makes Vzz more positive, but uneven p orbitals, which aren't counted, often outweigh it.", "The isomer shift is against Ir metal, from the density at the nucleus by a straight line that is fitted to the measured shifts of 7 sites. So few sites make the known error itself unsure, and five of them are complex ions, which we calculated in salts of our own choice."]}, "run_times": {"this_property": ["r²SCAN single point with electric field gradients (10 atoms, 2,560 k-points): 86 s on 4 vCPUs (Intel Xeon).", "r²SCAN single point with electric field gradients on a coarser k-mesh as a check (10 atoms, 1,152 k-points): 25 s on 4 vCPUs (Intel Xeon).", "r²SCAN single point (10 atoms, 588 k-points): 28 s on 4 vCPUs (AMD EPYC).", "Together these used 9.3 vCPU-minutes."]}}